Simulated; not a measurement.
{"formula": "Ta2VSb", "space_group": "Ama2", "property": "electric field gradients and quadrupole couplings", "method": {"name": "r²SCAN", "program": "dft", "known_error": "In our tests on 74 crystals, 83 quadrupole couplings of various elements lay typically 10% from the measured ones, and within 25% four times in five, though small ones can be far off."}, "notes": ["The gradients are for atoms at rest. Vzz is the tensor's principal value of largest size. A coupling is the size of eQVzz/h, for the isotope's tabulated quadrupole moment Q (Stone, IAEA, INDC(NDS)-0833, 2021). A site's number counts its element's sites in the structure's order.", "Spin–orbit coupling is left out, which can move the gradients at and beside Ta and Sb. In our tests it moved some heavy elements' by next to nothing, and Bi's in Bi₂Se₃ by over half."], "caution": "Some of these results are doubtful; see the notes after them.", "structure": {"cell": {"a": 5.217, "b": 7.247, "c": 7.291}, "sites": [["Ta", "4a", 0, 0, 0], ["Ta", "4b", 0.25, 0.1233, 0.3671], ["V", "4b", 0.25, 0.3702, 0.1167], ["Sb", "4b", 0.25, 0.2397, 0.7439]], "relaxed_in": "r²SCAN", "starting_structure": "a calculated one from the Open Quantum Materials Database"}, "values": {"sites": {"Ta1": {"Vzz_1e21_V_per_m2": -8.28, "asymmetry": 0.21, "isotope": "181Ta", "quadrupole_coupling_size_MHz": 635, "highest_NQR_line_MHz": 135}, "Ta2": {"Vzz_1e21_V_per_m2": 6.0, "asymmetry": 0.95, "isotope": "181Ta", "quadrupole_coupling_size_MHz": 460, "highest_NQR_line_MHz": 89.1}, "V": {"Vzz_1e21_V_per_m2": -3.81, "asymmetry": 0.22, "isotope": "51V", "quadrupole_coupling_size_MHz": 4.79, "highest_NQR_line_MHz": 1.02}, "Sb": {"Vzz_1e21_V_per_m2": -2.51, "asymmetry": 0.83, "Vzz_axis": "at 69° to its shortest bond (to V)", "isotope": "121Sb", "quadrupole_coupling_size_MHz": 32.9, "highest_NQR_line_MHz": 8.95}}}, "ground_state": {"method": "r²SCAN", "program": "dft", "energy_above_hull_meV_per_atom": 34, "magnetic_order": "none"}, "notes_on_the_results": {"notes": ["By Löwdin's projections, Sb's p orbital along the axis of Vzz holds 1.20 electrons, and the two across it 1.20 each on average. These counts move charge from anions to cations, so they compare only between sites with like neighbours, and to about 0.03 electron. In our tests an imbalance of under 0.2 electron followed the gradient poorly.", "At Ta1, Ta2 and V, a coarser mesh of k-points may change the gradient by up to a quarter, or by 0.04 × 10²¹ V/m² where it is small.", "Where the asymmetry is near 1, Vzz's sign and axis say little."]}, "run_times": {"this_property": ["r²SCAN single point with electric field gradients, 2 runs (8 atoms): 18 s (1,296 k-points) and 34 s (2,816 k-points) on 16 vCPUs (AMD EPYC).", "r²SCAN single point (8 atoms, 640 k-points): 49 s on 4 vCPUs (AMD EPYC).", "Together these used 17 vCPU-minutes."]}}